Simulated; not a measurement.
{"formula": "K2Ta3Cl9", "space_group": "C2/m", "property": "orbital make-up of the electronic states", "method": {"name": "r²SCAN+rVV10, with Löwdin's projections of the states", "program": "our DFT code", "known_error": "In our tests on 61 crystals, our DFT code and VASP agreed within 0.05 eV on a centre and 1 point on a share nine times in ten, but another choice of orbitals often changes a share by 10 to 60% of itself, and typically moves a centre by 0.1 eV, or by 0.3 for an early metal's d and 0.7 for a metal's p."}, "notes": ["Our DFT code projects the states on free atoms' orbitals, made orthogonal by Löwdin's method, and our own script averages over energy, so counts and shares are approximate.", "A shell's centre is the mean energy of the middle 80% of its filled states, over all its element's atoms, and its marks are the means around their 10% and 90% points. Its count includes its share of the bonds, so a formally empty shell has one too.", "Energies are from the valence-band top, and states are counted down to −17 eV. A shell may have gaps between its marks, so its centre is a mean and needn't be a level. Weight in a distant band can pull a mark far out, and the centre too.", "The shares of the highest filled and the lowest empty state are means over any states that are degenerate with them. Those within 0.3 eV can differ, since a flatter band nearby can outweigh that state.", "The rest of the states lies in shells that aren't named, such as most elements' outer s, or in no orbital, as between the atoms. Most metals' empty p shells aren't projected on, so their neighbours' counts and shares take in part of that weight.", "These states are calculated without spin–orbit coupling, which would split Ta 5d.", "The remaining notes are on the crystal's structure and ground state.", "The gap of a halide in r²SCAN+rVV10 is typically 25 to 35% too narrow, by our tests."], "structure": {"cell": {"a": 10.077, "b": 16.228, "c": 9.381, "beta": 115.63}, "sites": [["K", "8j", 0.1031, 0.1606, 0.3206], ["Ta", "4i", 0.3853, 0, 0.1341], ["Ta", "8j", 0.1359, 0.4115, 0.1417], ["Cl", "4g", 0, 0.2874, 0], ["Cl", "4i", 0.1717, 0, 0.6622], ["Cl", "4i", 0.2389, 0, 0.2992], ["Cl", "8j", 0.0257, 0.3934, 0.3274], ["Cl", "8j", 0.1905, 0.2017, 0.6752], ["Cl", "8j", 0.2003, 0.107, 0.9905]], "relaxed_in": "r²SCAN+rVV10", "starting_structure": "a measured one from the Crystallography Open Database"}, "values": {"filled_shells": {"K 3p": {"electrons_per_atom": 6.0, "centre_eV": -13.82, "lower_mark_eV": -13.9, "upper_mark_eV": -13.7}, "Ta 5d": {"electrons_per_atom": 3.5, "centre_eV": -3.2, "lower_mark_eV": -6.4, "upper_mark_eV": -0.9}, "Cl 3p": {"electrons_per_atom": 5.4, "centre_eV": -4.52, "lower_mark_eV": -6.3, "upper_mark_eV": -2.8}}, "shares_within_0.3_eV_of_the_valence_band_top_percent": {"Ta 5d": 63, "Cl 3p": 32, "the rest": 6}, "shares_within_0.3_eV_of_the_conduction_band_bottom_percent": {"Ta 5d": 78, "Cl 3p": 16, "the rest": 6}, "shares_of_the_highest_filled_state_percent": {"Ta 5d": 63, "Cl 3p": 32, "the rest": 5}, "shares_of_the_lowest_empty_state_percent": {"Ta 5d": 74, "Cl 3p": 18, "the rest": 9}}, "ground_state": {"method": "r²SCAN+rVV10", "program": "our DFT code", "energy_above_hull_meV_per_atom": 0, "magnetic_order": "none"}, "notes_on_the_results": {"notes": ["The highest energy at which K 3p holds most of the states is −13.65 eV, and the next band begins 6.20 eV above that."]}, "run_times": {"this_property": ["Our DFT code, r²SCAN+rVV10 single point with density of states (28 atoms, 48 k-points, 7×7×7 k-mesh for the density of states): 82 s on 16 vCPUs (AMD EPYC)."]}}